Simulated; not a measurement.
{"formula": "Hf2NbTe2", "space_group": "I4/mmm", "property": "electron–phonon coupling and superconductivity", "method": {"name": "Harmonic phonons and their coupling to the electrons by linear response in PBEsol, with spin–orbit coupling, and then the isotropic Eliashberg equations, with an assumed μ* of 0.13, the conventional value (arXiv:cond-mat/9604124), which we take at the phonons' root mean square energy", "program": "dft", "known_error": "In our tests on 11 heavy superconductors it gave 0.4 to 3.4 times the measured transition temperatures, and typically 0.8 times."}, "notes": ["The mesh of phonons stands for a supercell 16 Å wide. The electrons' smearing of 0.4 eV, with which the phonons were calculated, can hide a weak charge-density wave. For the sums over the Fermi surface, the phonons and their coupling were interpolated onto a much denser mesh.", "A transition temperature of zero means that none was found down to 0.1 K.", "It's in PBEsol since we don't run r²SCAN's linear response with spin–orbit coupling."], "caution": "Some of these results are doubtful; see the notes after them.", "structure": {"cell": {"a": 3.646, "c": 18.064}, "sites": [["Hf", "4e", 0, 0, 0.4122], ["Nb", "2a", 0, 0, 0], ["Te", "4e", 0, 0, 0.1648]], "relaxed_in": "r²SCAN+rVV10", "starting_structure": "a calculated one from the Open Quantum Materials Database"}, "values": {"electron_phonon_coupling_lambda": 0.33, "lambda_by_the_element_that_moves": {"Hf": 0.13, "Nb": 0.08, "Te": 0.12}, "three_lowest_branches_share_of_lambda_percent": 25, "most_strongly_coupled_share_of_the_zone_that_gives_half_of_lambda_percent": 43, "superconducting_temperature_K": 0.0, "superconducting_temperature_at_other_mu_star_K": {"0.10": 0.15, "0.16": 0}, "superconducting_temperature_anisotropic_K": 0.0, "sommerfeld_coefficient_with_phonon_enhancement_mJ_per_K2_per_mol_of_formula_units": 7.2, "states_of_both_spins_at_fermi_level_per_eV_per_atom": 0.46, "plasma_energy_eV": 3.5, "root_mean_square_fermi_speed_1e6_m_per_s": 0.49, "coupling_weighted_logarithmic_mean_phonon_energy_meV": 14, "coupling_weighted_root_mean_square_phonon_energy_meV": 16, "lambda_times_mean_square_phonon_energy_meV2": 89, "phonon_energy_below_which_half_of_lambda_lies_meV": 16, "highest_phonon_energy_meV": 28}, "ground_state": {"method": "r²SCAN+rVV10", "program": "dft", "energy_above_hull_meV_per_atom": 0, "magnetic_order": "none"}, "notes_on_the_results": {"notes": ["The values aren't for the structure given, but for the one to which it relaxes again in PBEsol without dispersion forces or spin–orbit coupling, where its volume is 3.4% smaller.", "With an eighth of the points on the mesh for the Fermi surface, λ comes out within 1%. The full mesh's density of states is within 3% of the converged one. The phonons' own mesh wasn't refined. The phonons were calculated directly at none of the wavevectors that would double the primitive cell, so an instability there could be missed."]}, "run_times": {"this_property": ["PBEsol single point (5 atoms, 100 k-points): 5 s on 4 vCPUs (Intel Xeon 6975P-C).", "PBEsol relaxation, 2 runs (5 atoms): 13 s (800 k-points, 6 steps) and 42 s (324 k-points, 7 steps) on 4 vCPUs (AMD EPYC).", "PBEsol+SOC DFPT electron–phonon coupling with its ground state, Boltzmann resistivity and Eliashberg equations (5 atoms, 200 k-points, 25-point q-mesh, 5,400-point fine k- and q-mesh): 14 min on 60 vCPUs (AMD EPYC).", "Together these used 14 vCPU-hours."]}}